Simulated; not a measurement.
{"formula": "ScAlO3", "space_group": "Pnma", "property": "point defect", "of": {"defect": "interstitial H"}, "method": {"name": "r²SCAN supercell at one k-point, searched from several starting structures in PBEsol, corrected for its size, and set against HSE06's band edges", "program": "VASP 6.6.1, with our DFT code for the band edges and the permittivity, and pydefect 0.10.1 for the correction", "known_error": "Hydrogen's levels were 0.07 eV from measured ones on average in eight semiconductors, though in wide gaps it came out deep where a shallow state is also seen; formation energies were 0.5 eV off for Schottky and Frenkel pairs, nearly all in halides, and a like calculation of neutral oxygen vacancies was 0.8 eV off."}, "notes": ["Charges from +1 to −1 were calculated, in a supercell of 80 atoms whose images lie 9.9 Å apart. There, at one mean-value k-point, away from Γ, VASP relaxed twelve defect structures with PBEsol, and then, with r²SCAN, the best at each charge that the defect held. A relaxation stops, often at its first step in the second functional, once it is predicted to gain under 4 meV more in the first or 8 meV in the second, and that gain is counted. One that runs out of steps may have up to 50 meV left. The size correction (after Kumagai and Oba) uses a static permittivity of 16 to 20 by axis.", "Only its likeliest places were calculated, so a lower one may have been missed. Only the nearest neighbours are listed, so longer bonds may be left out. HSE06 often makes so wide a gap too narrow, by a few tenths of an eV or, in the widest, by over 2 eV, so levels may lie further from one edge or both than is given, and one just inside the true gap may be missed. The edges' error also passes into the formation energies of charged states, and of those with a shallow or localised carrier.", "The remaining notes are on the crystal's structure and ground state.", "The gap in r²SCAN is typically 20 to 30% too narrow, by our tests."], "structure": {"cell": {"a": 5.223, "b": 7.211, "c": 4.929}, "sites": [["Sc", "4c", 0.0695, 0.25, 0.4784], ["Al", "4a", 0, 0, 0], ["O", "4c", 0.4555, 0.25, 0.6208], ["O", "8d", 0.1947, 0.5617, 0.6915]], "relaxed_in": "r²SCAN", "starting_structure": "a measured one from the Crystallography Open Database"}, "values": {"host_band_gap_eV": 6.57, "stable_charges": [1, -1], "transition_levels": [{"charges": "+1/-1", "above_valence_band_eV": 4.72, "below_conduction_band_eV": 1.85}], "formation_energy_with_fermi_level_at_valence_band_top_eV": {"+1": -1.36, "0": 4.31, "-1": 8.08}, "formation_energy_with_fermi_level_in_mid_gap_eV": 1.92, "growth_for_these_energies": {"favours_the_defect": "most", "chemical_potentials_from_elements_at_0_K_eV": {"H": -0.71}, "in_equilibrium_with": ["H₂ gas at 1000 K and 1 bar"]}}, "ground_state": {"method": "r²SCAN", "program": "our DFT code", "energy_above_hull_meV_per_atom": 15, "magnetic_order": "none"}, "notes_on_the_results": {"notes": ["Aligned by the mean electrostatic potential, HSE06's valence-band top lies 0.77 eV below r²SCAN's, and its conduction-band bottom 0.59 eV above r²SCAN's, whose gap is 5.22 eV with the supercell's settings. Unless it is said below, a deep level stays put while those edges move, so its depth changes by that edge's shift.", "The level (+1/−1) takes more than one electron at once (negative U), and there the charge 0 lies 0.95 eV higher.", "At a charge of +1, it has 1 O at 0.99 Å. At a charge of −1, it has 2 Sc at 1.70 to 1.82 Å and 2 O at 1.88 to 1.95 Å.", "H₂ is taken as no richer than at 1000 K and 1 bar, and all else is at 0 K. Steam and hydrogen's other gaseous compounds are counted only as solids at 0 K, so in a crystal that hydrogen reduces easily the true formation energy is higher. With the Fermi level less than 1.36 eV above the valence-band top its energy is below zero, so it would form until it had pushed the Fermi level back."]}, "run_times": {"this_property": ["Our DFT code, r²SCAN single point (20 atoms, 72 k-points): 7 s on 4 vCPUs (AMD EPYC).", "Our DFT code, HSE06 single point with band energies (20 atoms, 36 k-points, bands at 4 k-points): 47 s on 16 vCPUs (AMD EPYC).", "Our DFT code, r²SCAN single point with band energies (20 atoms, 96 k-points, bands at 4 k-points): 13 s on 4 vCPUs (AMD EPYC).", "Our DFT code, r²SCAN DFPT Γ-point phonons, permittivity and Born charges with their ground state (20 atoms, 72 k-points, further k-points of its own for the field's response): 28 s on 16 vCPUs (AMD EPYC).", "pydefect, finite-size charge corrections, 12 runs: 2 to 3 s each on 4 vCPUs (AMD EPYC), summing to 27 s.", "Its runs, timed or not, include those on the perfect crystal, and any on an element, but not those behind its hull of competing phases."]}}